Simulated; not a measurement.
{"formula": "C8H24MnN2Se10Sn4", "space_group": "I-4", "property": "surface energy and band edges", "of": {"face": "(1 0 1)", "terminations": ["Se, with Se (out of HSe) at 0.75 Å and Mn at 1.01 Å beneath it as cut", "H, with H (out of HSe) at 0.15 Å, H at 0.42 Å, C at 0.52 Å and HSe at 1.58 Å beneath it as cut"]}, "method": {"name": "r²SCAN+rVV10 on a slab", "program": "dft"}, "notes": ["The cut isn't flat, but goes round some atoms.", "The cut breaks 1.1 Mn–Se (2.53 Å) bonds per nm², for the two new faces together.", "The slab's two sides differ, so its energy and stress are their means, and any pair of numbers is in the order of the terminations.", "The slab is bare and stoichiometric. A learned potential (PET-OMat) chose its cut.", "The values leave out spin–orbit coupling.", "The remaining notes are on the crystal's structure and ground state.", "Without a U, the gap in r²SCAN+rVV10 of a compound with moments on an open d shell can be several times too narrow.", "r²SCAN+rVV10 can choose the wrong magnetic order, or give one to a crystal that really has none."], "caution": "Some of these results are doubtful; see the notes after them.", "values": {"mean_surface_energy_J_per_m2": null, "ionisation_energy_eV": null, "electron_affinity_eV": null}, "structure": {"cell": {"a": 9.835, "c": 15.335}, "sites": [["N", "2a", 0, 0, 0], ["N", "2c", 0, 0.5, 0.25], ["H", "8g", 0.0284, 0.149, 0.0961], ["H", "8g", 0.0512, 0.3611, 0.1517], ["H", "8g", 0.0585, 0.7046, 0.2355], ["H", "8g", 0.0699, 0.1353, 0.9028], ["H", "8g", 0.0908, 0.3752, 0.3453], ["H", "8g", 0.095, 0.8087, 0.0143], ["Mn", "2b", 0, 0, 0.5], ["Sn", "8g", 0.0829, 0.3117, 0.6567], ["C", "8g", 0.0361, 0.6182, 0.1934], ["C", "8g", 0.0549, 0.8887, 0.0562], ["Se", "4f", 0, 0.5, 0.5547], ["Se", "8g", 0.1101, 0.7832, 0.7485], ["Se", "8g", 0.1293, 0.8069, 0.4292]], "relaxed_in": "r²SCAN+rVV10", "starting_structure": "a measured one from the Crystallography Open Database", "slab": {"atoms": 294, "thickness_A": 24.8, "surface_cell": {"a": 10.35, "b": 17.34, "gamma": 93.3}}}, "ground_state": {"method": "r²SCAN+rVV10", "program": "dft", "energy_above_hull_meV_per_atom": 66, "magnetic_order": "antiferromagnetic"}, "notes_on_the_results": {"notes": ["As cut, the slab seems to have an electric field inside, from a polar cut or from charge that passes between its sides, and it wasn't relaxed. Another termination of this face needn't have one. Such a field tilts a slab's levels, and makes its energy depend on its thickness. So its figures are unreliable, and none is given as a value.", "The remaining notes are on the crystal's structure and ground state.", "The spins lie 9.8 Å or more apart and hardly couple, so they would be paramagnetic at all but the lowest temperatures."], "on_the_method": {"known_error": "None applies, since it gives no value."}}, "run_times": {"this_property": ["The learned potential PET-OMat, first guess at the structure, which DFT may not use (98 atoms): 27 s on 4 vCPUs (Intel Xeon).", "The learned potential PET-OMat, screening and relaxations of candidate slabs, 7 runs: from 9 s (at most 96 atoms) to 20 min (at most 200 atoms, 1 face) on 16 vCPUs, summing to 66 min.", "r²SCAN+rVV10 single point, 18 runs (spin-polarised): from 23 s (98 atoms, 2×2×2 k-mesh) to 8.9 min (98 atoms, 168 k-points) on 16 vCPUs, summing to 77 min.", "r²SCAN+rVV10 single point, 5 runs (spin-polarised, cell with vacuum): from 8.5 min to 26 min (both of those: 294 atoms, 16 k-points) on 32 vCPUs, summing to 77 min.", "r²SCAN+rVV10 relaxation in a fixed cell, 4 runs (spin-polarised, cell with vacuum): from 2.5 min (98 atoms, 4 k-points, 6 steps) to 10 min (196 atoms, 4 k-points, 13 steps) on 16 vCPUs (AMD EPYC), summing to 29 min.", "r²SCAN+rVV10 relaxation in a fixed cell (294 atoms, 9 k-points, spin-polarised, cell with vacuum, 17 steps): 22 min on 32 vCPUs (AMD EPYC).", "r²SCAN+rVV10 single point with band energies, 2 runs (spin-polarised): 29 s (98 atoms, 8 k-points, bands at 1 k-point) and 16 min (196 atoms, 9 k-points, bands at 14 k-points, cell with vacuum) on 16 vCPUs.", "r²SCAN+rVV10 single point with band energies (294 atoms, 16 k-points, bands at 14 k-points, spin-polarised, cell with vacuum): 23 min on 32 vCPUs (Intel Xeon).", "HSE06 single point (98 atoms, 4 k-points, spin-polarised): 56 s on 32 vCPUs (AMD EPYC).", "HSE06 single point, out of memory (196 atoms, 4 k-points, spin-polarised, cell with vacuum): 30 s on 16 vCPUs (AMD EPYC).", "Together these used 116 vCPU-hours.", "These runs were for 6 cuts of its faces together."]}}